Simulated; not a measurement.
{"formula": "C10H10FNO3S", "space_group": "P-1", "property": "Bader charges", "method": {"name": "r²SCAN+rVV10, with Bader's analysis of the density", "program": "our DFT code", "known_error": "In our tests on over 100 crystals, our DFT code's and VASP's mean charges of an element differed by 0.01 e in the median, and by about 0.3 e at most, in perchlorates, where our DFT code's match a calculation with all the electrons."}, "notes": ["Sites are numbered by element in the order of the structure's list, and are given only where an element's atoms differ by 0.05 e or more.", "A Bader charge is not an oxidation state: in a salt it's usually smaller, and in an alloy it also counts how the atoms share the space.", "Our own script averages the atoms' charges, and gives any maximum of the density on a bond between two like atoms of a non-metal or metalloid to those atoms."], "caution": "The crystal's structure or ground state is in some doubt; see the notes after the results.", "values": {"mean_charges_e": {"C": 0.31, "H": 0.14, "O": -1.24, "N": -1.36, "S": 1.25, "F": -0.69}, "charges_of_unlike_sites_e": {"C1": 0.37, "C2": 0.48, "C3": 0.02, "C4": -0.01, "C5": 0.03, "C6": 0.0, "C7": 1.55, "C8": -0.21, "C9": 1.05, "C10": -0.21, "H1": 0.54, "H2": 0.07, "H3": 0.11, "H4": 0.11, "H5": 0.1, "H6": 0.15, "H7": 0.09, "H8": 0.1, "H9": 0.1, "H10": 0.09, "O1": -1.34, "O2": -1.21, "O3": -1.17}, "mean_basin_volumes_Å3": {"C": 9.3, "H": 5.7, "O": 18.4, "N": 13.7, "S": 17.2, "F": 15.7}}, "structure": {"cell": {"a": 8.143, "b": 8.197, "c": 8.634, "alpha": 90.29, "beta": 117.3, "gamma": 97.72}, "sites": [["C", "2i", 0.0168, 0.2301, 0.4495], ["C", "2i", 0.0739, 0.0141, 0.2424], ["C", "2i", 0.1081, 0.9869, 0.7874], ["C", "2i", 0.134, 0.8768, 0.6806], ["C", "2i", 0.1963, 0.2349, 0.4706], ["C", "2i", 0.2242, 0.1228, 0.366], ["C", "2i", 0.2308, 0.7123, 0.5167], ["C", "2i", 0.2799, 0.4129, 0.1201], ["C", "2i", 0.302, 0.8442, 0.6743], ["C", "2i", 0.414, 0.726, 0.1056], ["H", "2i", 0.0492, 0.4056, 0.6491], ["H", "2i", 0.1735, 0.3048, 0.0577], ["H", "2i", 0.224, 0.0691, 0.8888], ["H", "2i", 0.2804, 0.4546, 0.2406], ["H", "2i", 0.312, 0.323, 0.5633], ["H", "2i", 0.362, 0.1227, 0.3764], ["H", "2i", 0.4052, 0.836, 0.0344], ["H", "2i", 0.4181, 0.3886, 0.1453], ["H", "2i", 0.4057, 0.755, 0.225], ["H", "2i", 0.4598, 0.3261, 0.8675], ["O", "2i", 0.2456, 0.5224, 0.8199], ["O", "2i", 0.3279, 0.6569, 0.4627], ["O", "2i", 0.4653, 0.8992, 0.7666], ["N", "2i", 0.0429, 0.6766, 0.4554], ["S", "2i", 0.2168, 0.5742, 0.9744], ["F", "2i", 0.1074, 0.9057, 0.1455]], "relaxed_in": "r²SCAN+rVV10", "starting_structure": "a measured one from the Crystallography Open Database"}, "ground_state": {"method": "r²SCAN+rVV10", "program": "our DFT code", "energy_above_hull_meV_per_atom": 273, "magnetic_order": "none"}, "notes_on_the_results": {"notes": ["The remaining notes are on the crystal's structure and ground state.", "Its volume ends 5% smaller than in the measured structure from which it began. The calculation leaves out thermal and zero-point expansion.", "In our tests on crystals of molecules, so narrow a gap in r²SCAN+rVV10 was typically 25 to 40% narrower than HSE06's, which may itself be too narrow."]}, "run_times": {"this_property": ["Our DFT code, r²SCAN+rVV10 single point with Bader charges (52 atoms, 96 k-points): 64 s on 16 vCPUs (Intel Xeon)."]}}